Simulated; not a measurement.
{"material": "Fm-3m PrH₂(111) on Fm-3m Co(111)", "family": "joints between two conductors", "design": {"substrate": "Co Fm-3m", "film": "PrH2", "fit": 1}, "method": "One abrupt interface between two stoichiometric slabs in vacuum, at 0 K, with the film strained to the substrate. Indices are on the axes of each space group's standard setting. Each crystal was relaxed beforehand in r²SCAN+rVV10 in VASP. The learned potential PET-MAD ranked its faces and endings, and with D3 chose the arrangement, and but for magnetic metals and some other magnets set the film's thinning and inner displacements and each slab's far face, which DFT holds as they are. r²SCAN+rVV10 in our DFT code (PAW, 480 eV, dipole correction) relaxed up to 6 Å on each side of the interface, and the same atoms of each slab alone, for up to three pairs of endings. The values are those of the pair with the highest work of separation less the cost of its two cuts, which is the potential's less what the bare slabs gain in DFT.", "check_against_measurements": {"summary": "The works were compared with published values for 30 pairs. The 6 pairs of solid elements, whose values rest on estimated surface energies, were 0.27 J/m² off (root mean square), but the 24 of a metal on a carbide, nitride or boride, mostly measured as liquid drops and then raised by 28% (the median by which the solid metals' calculated surface energies exceed their liquids' measured surface tensions), were 1.3 J/m² too high on average, and their differences hardly beat predicting none (1.15 against 1.26 J/m²). The work functions of 41 faces, nearly all of elements, were 0.31 eV off, and 0.11 eV too low on average. Works between other compounds, and the distance, are unchecked. About a fifth of the library was added after this comparison: most of its magnets, ordered alloys and semimetals, every crystal of over 24 atoms, and those with Pr, Nd or a noble gas.", "properties": {"work of separation": {"bar": "missed, with an error in a change of 1.18 J/m², against a bar of 0.45 and 1.44 for predicting no change", "least_change_taken_as_resolved": "1.45 J/m²"}, "contact potential": {"bar": "missed, with an error in a change of 0.41 eV, against a bar of 0.30 and 0.82 for predicting no change", "least_change_taken_as_resolved": "0.45 eV"}}}, "warnings": ["The 4f electrons of Pr are held in the core, as for a trivalent atom, by pslibrary's PAW files with an added f projector that was set by agreement with VASP.", "Nothing tests how far the two crystals would react in time, or whether this interface could be grown. Other faces, endings or oxygen contents can give very different values."], "substrate": {"formula": "Co", "space_group": "Fm-3m", "lattice_lengths_A": [3.502, 3.502, 3.502], "face": "(111)", "cells_in_the_ending": 1, "outer_planes_before_relaxing": "Co, Co at 2.0 Å", "bare_work_function_eV": 5.19}, "film": {"formula": "PrH2", "space_group": "Fm-3m", "lattice_lengths_A": [5.542, 5.542, 5.542], "face": "(111)", "cells_in_the_ending": 1, "outer_planes_before_relaxing": "H, Pr at 0.8 Å, H at 1.6 Å", "on_the_relaxed_bare_face": "each element's outermost atom lies at a depth of 0.0 Å for H and 1.0 Å for Pr", "note": "The lattice lengths are the unstrained crystal's, and the bare levels the strained film's.", "bare_work_function_eV": 3.06}, "fit": "3 cells of PrH₂(111) on 7 of Co(111), with [1-21] along [2-31], in 37.2 Å² and 78 atoms; the film is strained by −3.5% and −3.5% in the plane and +2.1% along its normal", "values": {"work_of_separation_J_per_m2": 2.41, "shortest_distance_across_A": 1.71, "contact_potential_eV": -2.13}, "standard_errors": {}, "definitions": {"work_of_separation_J_per_m2": "The energy to part the interface into two relaxed slabs, with the film still strained.", "shortest_distance_across_A": "The shortest distance between an atom of the substrate and one of the film.", "contact_potential_eV": "The film's work function less the substrate's, on the bare faces that join."}, "search": ["the learned potential PET-MAD, with D3's dispersion, relaxed 32 placings, and has a work of separation of 3.07 J/m² for this one", "PrH₂ ends, before relaxing and in one cell of its face, in H, Pr at 0.8 Å, H at 1.6 Å", "the potential has no spin, and was given Ni in place of Co and La in place of Pr", "in the search, ferromagnetic Co kept its bulk's structure throughout"], "other_endings": [], "bonding": "shortest distance across 1.71 Å (H–Co, the film's atom first); contacts within 1.17 times their covalent radii and 0.7 Å of both atoms' shortest: H–Co 8.1 per nm² at 1.71–1.84 Å", "structure": {"cell_A": [[-1.238, 6.434, 0.0], [-4.953, -4.289, 0.0], [0.0, 0.0, 38.4]], "symbols": "Co Co Co Co Co Co Co Co Co Co Co Co Co Co Co Co Co Co Co Co Co Co Co Co Co Co Co Co Co Co Co Co Co Co Co Co Co Co Co Co Co Co H Pr H H Pr H H Pr H H Pr H H Pr H H Pr H H Pr H H Pr H H Pr H H Pr H H Pr H H Pr H", "substrate_atoms": 42, "positions_from_the_learned_potential_A": [[-2.48, -1.43, 7.42], [-3.71, -0.71, 9.44], [-3.71, -2.14, 11.46], [-2.48, -1.43, 13.49], [-3.71, -0.71, 15.51], [-3.71, -2.14, 17.53], [-3.71, 0.71, 7.42], [-4.95, 1.43, 9.44], [-4.95, -0.0, 11.46], [-3.71, 0.71, 13.49], [-4.95, 1.43, 15.51], [-4.95, -0.0, 17.53], [-1.24, 0.71, 7.42], [-2.48, 1.43, 9.44], [-2.48, -0.0, 11.46], [-1.24, 0.71, 13.49], [-2.48, 1.43, 15.51], [-2.48, -0.0, 17.53], [-2.48, 2.86, 7.42], [-3.71, 3.57, 9.44], [-3.71, 2.14, 11.46], [-2.48, 2.86, 13.49], [-3.71, 3.57, 15.51], [-3.71, 2.14, 17.53], [-4.95, 2.86, 7.42], [-4.95, -2.86, 9.44], [0.0, 0.0, 11.46], [-4.95, 2.86, 13.49], [-4.95, -2.86, 15.51], [0.0, 0.0, 17.53], [-4.95, -1.43, 7.42], [-1.24, 3.57, 9.44], [-1.24, 2.14, 11.46], [-4.95, -1.43, 13.49], [-1.24, 3.57, 15.51], [-1.24, 2.14, 17.53], [-1.24, 5.0, 7.42], [-1.24, -0.71, 9.44], [-2.48, 4.29, 11.46], [-1.24, 5.0, 13.49], [-1.24, -0.71, 15.51], [-2.48, 4.29, 17.53], [-2.88, 3.57, 30.98], [-4.53, 2.14, 29.94], [-1.22, 5.0, 29.07], [-4.53, 2.14, 27.62], [-1.23, 5.0, 26.65], [-2.88, 3.57, 25.71], [-1.23, 5.0, 24.23], [-2.88, 3.57, 23.3], [-4.53, 2.14, 22.4], [-2.9, 3.56, 20.9], [-2.04, -0.73, 19.91], [-1.24, 5.0, 18.53], [-4.11, -0.0, 30.98], [-0.81, 2.85, 29.94], [-2.46, 1.43, 29.07], [-0.81, 2.85, 27.62], [-2.46, 1.42, 26.65], [-4.11, -0.01, 25.71], [-2.47, 1.42, 24.23], [-4.12, -0.01, 23.3], [-0.82, 2.85, 22.4], [-4.11, -0.02, 20.9], [-4.55, 2.13, 19.91], [-2.47, 1.43, 18.5], [-0.4, 0.71, 30.98], [-2.05, -0.72, 29.94], [-3.7, -2.14, 29.07], [-2.05, -0.72, 27.62], [-3.7, -2.15, 26.65], [-0.4, 0.71, 25.71], [-3.71, -2.15, 24.23], [-0.4, 0.71, 23.3], [-2.06, -0.72, 22.4], [-0.41, 0.72, 20.9], [-0.81, 2.87, 19.91], [-3.71, -2.15, 19.15]], "relaxed_positions_A": [[-2.48, -1.43, 7.42], [-3.71, -0.71, 9.44], [-3.71, -2.14, 11.46], [-2.48, -1.43, 13.49], [-3.73, -0.73, 15.53], [-3.71, -2.14, 17.62], [-3.71, 0.71, 7.42], [-4.95, 1.43, 9.44], [-4.95, 0.0, 11.46], [-3.72, 0.71, 13.47], [-4.94, 1.43, 15.5], [-4.96, 0.01, 17.53], [-1.24, 0.71, 7.42], [-2.48, 1.43, 9.44], [-2.48, 0.0, 11.46], [-1.23, 0.71, 13.47], [-2.47, 1.43, 15.41], [-2.51, 0.04, 17.43], [-2.48, 2.86, 7.42], [-3.71, 3.57, 9.44], [-3.71, 2.14, 11.46], [-2.48, 2.87, 13.47], [-3.72, 3.6, 15.52], [-3.66, 2.16, 17.42], [-4.95, 2.86, 7.42], [-4.95, -2.86, 9.44], [0.0, 0.0, 11.46], [-4.95, 2.86, 13.49], [-4.93, -2.86, 15.52], [0.01, -0.01, 17.53], [-4.95, -1.43, 7.42], [-1.24, 3.57, 9.44], [-1.24, 2.14, 11.46], [-4.95, -1.43, 13.49], [-1.24, 3.58, 15.5], [-1.24, 2.1, 17.42], [-1.24, 5.0, 7.42], [-1.24, -0.71, 9.44], [-2.48, 4.29, 11.46], [-1.24, 5.0, 13.48], [-1.23, -0.7, 15.5], [-2.45, 4.31, 17.53], [-2.89, 3.57, 30.96], [-4.54, 2.14, 29.92], [-1.23, 5.01, 29.04], [-4.54, 2.14, 27.59], [-1.24, 5.0, 26.63], [-2.89, 3.57, 25.69], [-1.23, 5.0, 24.24], [-2.87, 3.57, 23.35], [-4.53, 2.15, 22.5], [-2.9, 3.58, 20.96], [-2.06, -0.72, 20.09], [-1.23, 5.0, 18.7], [-4.12, -0.0, 30.96], [-0.82, 2.86, 29.92], [-2.47, 1.43, 29.04], [-0.82, 2.86, 27.59], [-2.47, 1.42, 26.63], [-4.12, -0.0, 25.69], [-2.47, 1.42, 24.24], [-4.12, 0.0, 23.35], [-0.81, 2.85, 22.5], [-4.12, -0.02, 20.96], [-4.54, 2.15, 20.09], [-2.47, 1.43, 18.65], [-0.41, 0.71, 30.96], [-2.06, -0.72, 29.92], [-3.71, -2.14, 29.04], [-2.06, -0.72, 27.59], [-3.71, -2.15, 26.63], [-0.41, 0.71, 25.69], [-3.71, -2.15, 24.23], [-0.41, 0.7, 23.35], [-2.06, -0.73, 22.5], [-0.39, 0.73, 20.96], [-0.81, 2.86, 20.09], [-3.71, -2.15, 19.33]], "largest_force_eV_per_A": 0.048}, "run_times": ["structure search with the learned potential PET-MAD and D3 (78 atoms): 108 s on 16 vCPUs (Intel Xeon).", "r²SCAN+rVV10 relaxation of a slab in our DFT code, 3 runs (36 to 78 atoms): 77 to 1,854 s each on 16 vCPUs (AMD EPYC, Intel Xeon).", "r²SCAN+rVV10 single point of a slab in our DFT code, 3 runs (36 to 78 atoms): 37 to 649 s each on 16 vCPUs (AMD EPYC, Intel Xeon)."]}